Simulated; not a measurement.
{"formula": "BaMg9In3", "space_group": "C2/m", "property": "plasma frequency and Fermi velocity", "method": {"name": "r²SCAN", "program": "The DFT code and BoltzTraP2 26.3.1", "known_error": "In our tests on 28 metals, its plasma frequencies missed the measured ones by 13% in the median and were mostly too high, most of all in the magnets Fe and FeSn, at 1.7 and 2.6 times the measured."}, "notes": ["BoltzTraP2 interpolated the bands from 11184 irreducible k-points. The sums over the Fermi surface are at 300 K, without spin–orbit coupling. The plasma frequency is Drude's, unscreened. All electrons are taken to have one mean free path λ, which isn't calculated. Correlations that make electrons heavier are left out."], "values": {"plasma_frequency_eV": 4.55, "rms_fermi_velocity_1e5_m_per_s": 7.63, "resistivity_times_mean_free_path_1e-16_ohm_m2": 19.6, "lowest_plasma_frequency_eV": 3.65, "highest_plasma_frequency_eV": 5.78, "resistivity_times_mean_free_path_along_best_axis_1e-16_ohm_m2": 13.8, "resistivity_times_mean_free_path_along_worst_axis_1e-16_ohm_m2": 26.4}, "structure": {"cell": {"a": 6.059, "b": 14.612, "c": 7.93, "beta": 112.51}, "sites": [["Ba", "2a", 0, 0, 0], ["Mg", "2c", 0, 0, 0.5], ["Mg", "8j", 0.1091, 0.3894, 0.2193], ["Mg", "8j", 0.1726, 0.1784, 0.3563], ["In", "2d", 0, 0.5, 0.5], ["In", "4e", 0.25, 0.25, 0]], "relaxed_in": "r²SCAN", "starting_structure": "a calculated one from the Alexandria database"}, "ground_state": {"method": "r²SCAN", "program": "dft", "energy_above_hull_meV_per_atom": 31, "magnetic_order": "none"}, "notes_on_the_results": {"notes": ["The plasma frequency is 5.78 eV at 2° from a, 3.91 at 2° from the normal to the ab plane and 3.65 along b, with a root mean square of 4.55. On their own k-mesh, these sums have 0.34 states per eV and atom at the Fermi level.", "The resistivity times λ is 13.8 × 10⁻¹⁶ Ω m² at 2° from a, 23.5 at 2° from the normal to the ab plane and 26.4 along b, with a harmonic mean of 19.6."]}, "run_times": {"this_property": ["r²SCAN single point with band energies, 16 runs (13 atoms, 160 k-points): from 14 s (bands at 77 k-points) to 84 s (bands at 2,237 k-points) on 16 vCPUs (AMD EPYC), summing to 13 min.", "BoltzTraP2, band interpolation and Boltzmann transport, 4 runs (13 atoms, 7 bands): from 5 s (77 irreducible k-points) to 15 s (1,525 irreducible k-points) on 4 vCPUs (Intel Xeon), summing to 34 s.", "BoltzTraP2, band interpolation and Boltzmann transport, 2 runs (13 atoms, 7 bands): 46 s (4,289 irreducible k-points) and 5.5 min (11,184 irreducible k-points) on 32 vCPUs.", "Together these used 6.9 vCPU-hours."]}}